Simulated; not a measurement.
{"formula": "SrCa6", "space_group": "R-3", "property": "Bader charges", "method": {"name": "r²SCAN, with Bader's analysis of the density", "program": "our DFT code", "known_error": "In our tests on over 100 crystals, our DFT code's and VASP's mean charges of an element differed by 0.01 e in the median, and by about 0.3 e at most, in perchlorates, where our DFT code's match a calculation with all the electrons."}, "notes": ["A Bader charge is not an oxidation state: in a salt it's usually smaller, and in an alloy it also counts how the atoms share the space.", "Our own script averages the atoms' charges, and gives any maximum of the density on a bond between two like atoms of a non-metal or metalloid to those atoms."], "caution": "Some of these results are doubtful; see the notes after them.", "structure": {"cell": {"a": 16.747, "c": 3.876}, "sites": [["Sr", "3a", 0, 0, 0], ["Ca", "18f", 0.0499, 0.2419, 0.6525]], "relaxed_in": "r²SCAN", "starting_structure": "a calculated one from the Alexandria database"}, "values": {"mean_charges_e": null}, "ground_state": {"method": "r²SCAN", "program": "our DFT code", "energy_above_hull_meV_per_atom": 26, "magnetic_order": "ferromagnetic", "kind_of_order_is_decided_in_this_method": false}, "notes_on_the_results": {"notes": ["A run for this analysis departs from the ground state's: a moment differs by 0.25 μB. So one of the two isn't converged, or they are in different states. For that reason its figures, which follow, don't count as the crystal's values.", "Bader charges, in e, as each element's mean: Sr +0.78 and Ca −0.13.", "The atoms' regions have mean volumes, in Å³, of: Sr 33.8 and Ca 46.7.", "The remaining notes are on the crystal's structure and ground state.", "The magnetic order is undecided, since no order with opposed spins was tried. DFT often gives a metal weak moments that the real one lacks, so this one's may not be real."]}, "run_times": {"this_property": ["Our DFT code, r²SCAN single point with Bader charges, 2 runs (7 atoms, 270 k-points, spin-polarised): 33 to 48 s each on 16 vCPUs (AMD EPYC)."]}}